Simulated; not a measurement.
{"formula": "Sc3Ni2Ag", "space_group": "P4/mmm", "property": "electric field gradients and quadrupole couplings", "method": {"name": "r²SCAN", "program": "our DFT code", "known_error": "In our tests on 74 crystals, 83 quadrupole couplings of various elements lay typically 10% from the measured ones, and within 25% four times in five, though small ones can be far off."}, "notes": ["The gradients are for atoms at rest. Vzz is the tensor's principal value of largest size. A coupling is the size of eQVzz/h, for the isotope's tabulated quadrupole moment Q (Stone, IAEA, INDC(NDS)-0833, 2021). A site's number counts its element's sites in the structure's order.", "The gradient at Ni is less sure than the known error says. In our repeats of gradients over 0.3 × 10²¹ V/m² that passed our other checks, our DFT code's and VASP's sizes differed by over a quarter at 17 of 48 sites of Ni and 12 of 44 of Ir, against 4% of all others."], "caution": "Some of these results are doubtful; see the notes after them.", "values": {"sites": {"Sc1": {"Vzz_1e21_V_per_m2": 0.56, "asymmetry": 0.0, "Vzz_axis": "along c", "isotope": "45Sc", "quadrupole_coupling_size_MHz": 2.98, "highest_NQR_line_MHz": 0.638}, "Sc2": {"Vzz_1e21_V_per_m2": -0.02}, "Ni": {"Vzz_1e21_V_per_m2": 0.26, "asymmetry": 0.0, "isotope": "61Ni", "quadrupole_coupling_size_MHz": 1.0, "highest_NQR_line_MHz": 0.5}, "Ag": {"Vzz_1e21_V_per_m2": -1.11, "asymmetry": 0.0}}}, "structure": {"cell": {"a": 3.187, "c": 10.048}, "sites": [["Sc", "1a", 0, 0, 0], ["Sc", "2g", 0, 0, 0.3077], ["Ni", "2h", 0.5, 0.5, 0.1559], ["Ag", "1d", 0.5, 0.5, 0.5]], "relaxed_in": "r²SCAN", "starting_structure": "a guess, made by putting other elements into another crystal's structure, and relaxing or resizing it with learned potentials"}, "ground_state": {"method": "r²SCAN", "program": "our DFT code", "energy_above_hull_meV_per_atom": 0, "magnetic_order": "none"}, "notes_on_the_results": {"notes": ["At Sc1, a coarser mesh of k-points changes the gradient by 6%.", "At Sc2, a coarser mesh of k-points changes the gradient by 146%.", "At Ni and Ag, a coarser mesh of k-points may change the gradient by up to a quarter, or by 0.04 × 10²¹ V/m² where it is small.", "At Sc2 the asymmetry comes out as 0.00, with Vzz along c, and 45Sc's coupling and highest NQR line as 0.087 and 0.019 MHz. Only Vzz is given as a value, and it shows only that the gradient is near zero, since in a metal so small a one may be mostly the k-mesh's noise."]}, "run_times": {"this_property": ["Our DFT code, r²SCAN single point with electric field gradients (6 atoms, 3,888 k-points): 13 s on 16 vCPUs (AMD EPYC).", "Our DFT code, r²SCAN single point with electric field gradients (6 atoms, 1,800 k-points): 20 s on 4 vCPUs (AMD EPYC).", "Together these used 4.8 vCPU-minutes."]}}